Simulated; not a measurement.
{"formula": "BaAg2Si2", "space_group": "P4/nmm", "property": "electric field gradients and quadrupole couplings", "method": {"name": "r²SCAN", "program": "dft", "known_error": "In our tests on 74 crystals, 83 quadrupole couplings of various elements lay typically 10% from the measured ones, and within 25% four times in five, though small ones can be far off."}, "notes": ["The gradients are for atoms at rest. Vzz is the tensor's principal value of largest size. A coupling is the size of eQVzz/h, for the isotope's tabulated quadrupole moment Q (Stone, IAEA, INDC(NDS)-0833, 2021). A site's number counts its element's sites in the structure's order."], "caution": "The crystal's structure or ground state is in some doubt; see the notes after the results.", "values": {"sites": {"Ba": {"Vzz_1e21_V_per_m2": 2.74, "asymmetry": 0.0, "Vzz_axis": "along c", "isotope": "137Ba", "quadrupole_coupling_size_MHz": 15.6, "highest_NQR_line_MHz": 7.81}, "Ag1": {"Vzz_1e21_V_per_m2": 0.48, "asymmetry": 0.0}, "Ag2": {"Vzz_1e21_V_per_m2": -0.76, "asymmetry": 0.0}, "Si1": {"Vzz_1e21_V_per_m2": -4.88, "asymmetry": 0.0}, "Si2": {"Vzz_1e21_V_per_m2": 1.28, "asymmetry": 0.0}}}, "structure": {"origin_choice": 2, "cell": {"a": 4.512, "c": 10.784}, "sites": [["Ba", "2c", 0.25, 0.25, 0.2509], ["Ag", "2a", 0.75, 0.25, 0], ["Ag", "2c", 0.25, 0.25, 0.6247], ["Si", "2b", 0.75, 0.25, 0.5], ["Si", "2c", 0.25, 0.25, 0.8741]], "relaxed_in": "r²SCAN", "starting_structure": "a guess, made by putting other elements into a structure that a learned potential had relaxed, and scaling its cell"}, "ground_state": {"method": "r²SCAN", "program": "dft", "energy_above_hull_meV_per_atom": 154, "magnetic_order": "none"}, "notes_on_the_results": {"notes": ["At Ag1, Ag2, Si1 and Si2, a coarser mesh of k-points may change the gradient by up to a quarter, or by 0.04 × 10²¹ V/m² where it is small.", "The remaining notes are on the crystal's structure and ground state.", "Another structure of this formula, one built by analogy with a form of BaAg₂Ge₂, in space group I4/mmm, lies 112 meV per atom below the crystal."]}, "run_times": {"this_property": ["r²SCAN single point with electric field gradients (10 atoms, 1,800 k-points): 11 s on 16 vCPUs (AMD EPYC).", "r²SCAN single point with electric field gradients (10 atoms, 784 k-points): 36 s on 4 vCPUs (Intel Xeon).", "Together these used 5.3 vCPU-minutes."]}}